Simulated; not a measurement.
{"formula": "LaP", "space_group": "Fm-3m", "property": "phonon-limited electrical resistivity", "method": {"name": "An attempt at harmonic phonons and their coupling to the electrons by linear response in r²SCAN, without spin–orbit coupling", "program": "dft", "known_error": "In our tests it gave 0.35 to 1.6 times the measured resistivities of 37 compounds, and typically 0.85 times."}, "notes": ["The run wasn't on the structure given, but on the one to which it relaxes again in r²SCAN without dispersion forces."], "caution": "The crystal's structure or ground state is in some doubt; see the notes after the results.", "structure": {"cell": {"a": 6.05}, "sites": [["La", "4a", 0, 0, 0], ["P", "4b", 0.5, 0.5, 0.5]], "relaxed_in": "r²SCAN+rVV10", "starting_structure": "a measured one from the Crystallography Open Database"}, "values": {"resistivity_300K_microohm_cm": null}, "ground_state": {"method": "r²SCAN+rVV10", "program": "dft", "energy_above_hull_meV_per_atom": 0, "magnetic_order": "none"}, "notes_on_the_results": {"notes": ["No value is given. On its mesh of k-points, and without spin–orbit coupling, r²SCAN gives it a gap of about 0.1 eV, so the linear response wasn't started. The crystal may be a semiconductor, or a semimetal whose small pockets that mesh misses.", "The remaining notes are on the crystal's structure and ground state.", "The ground state's bands, in r²SCAN+rVV10, touch or overlap only slightly, and that functional can close a real gap."]}, "run_times": {"this_property": ["r²SCAN single point, 3 runs (2 atoms): from 5 s (6×6×6 k-mesh) to 5 s (9×9×9 k-mesh) on 4 vCPUs (AMD EPYC), summing to 15 s.", "r²SCAN relaxation (2 atoms, 12×12×12 k-mesh, 4 steps): 10 s on 4 vCPUs (AMD EPYC).", "Together these used 1.7 vCPU-minutes."]}}